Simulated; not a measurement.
{"material": "amorphous SiO₂/largely crystalline HfO₂ with an oxide layer of 75% Tc and 25% Ge", "family": "dipole layers between amorphous silica and largely crystalline hafnia", "design": {"dopant": "Ge", "codopant": "Tc", "share": 75}, "added_cations_1e14_per_cm2": {"Ge": 1.81, "Tc": 5.44}, "method": "Learned potentials made this structure. NEP89 quenched the two films, and PET-MAD relaxed them, and then, with every mass set to 25 u, melted the middle of the stack at 5000 K, held it at 3200 K for 4.5 ps, cooled it to 1400 K in 9 ps and then to 100 K, and relaxed it. r²SCAN at 500 eV (PAW, Γ point, dipole correction) then relaxed it for up to 12 steps, towards 0.12 eV/Å. Atoms tagged 0 stayed where the potentials put them, and those tagged 2 moved as one body. The undoped stacks' and crystalline oxides' values were calculated beforehand in the DFT code, with the same PAW files. A threshold shift is the vacuum step of a blank, which is the same stack with a layer of HfO₂, less this stack's. In trials with Tc alone, no chain of bonds joined the silica to the hafnia in 8 of 11 cells. The shift of such a cell is that of two separate faces with the oxide between them, and not of a bonded gate stack.", "check_against_measurements": "This method missed its check: for six elements, differences between mean shifts were 0.32 V off, where 0.25 was allowed and predicting no change gives 0.44. That supports a large change's direction, and not its size. The other quantities are unchecked. No measured shift was compared for Ge. No measured shift was compared for Tc.", "limits": "There is no silicon channel, gate metal or fixed charge, and the layer was put at the interface by hand. The potentials have no explicit long-range electrostatics. PET-MAD's energies favour large dipoles more than r²SCAN's do, so it probably exaggerates differences between layers. The slab's free faces can set its gap. The melt's height is fixed by an assumed volume for each oxide, which the added thickness mostly repeats.", "note": "This is one small glass. Its step scatters from glass to glass by 0.6 to 1.2 V, depending on the layer, so only the mean of many is a prediction. A state's shares are as the DFT code divides it among the atoms, and another division would give other shares.", "zero_of_the_shifts": "The blank only adds HfO₂ to HfO₂, which should shift nothing, yet its vacuum step lies 0.26 ± 0.05 V from that of the stack with no layer, for an unknown cause. So the zero of these shifts is unsure by about that much, and those from the blank were mostly more negative than the measured ones.", "r2SCAN": {"vacuum_step_hafnia_less_silica_eV": -1.028, "slab_gap_eV": 0.476, "highest_filled_state_shares": {"Si": 0.0, "O": 0.96, "Hf": 0.04, "Ge": 0.0, "Tc": 0.0}, "lowest_empty_state_shares": {"Si": 0.01, "O": 0.48, "Hf": 0.01, "Ge": 0.01, "Tc": 0.49}, "threshold_shift_V": -1.055, "largest_force_left_eV_per_angstrom": 0.262, "dopants": {"Ge": {"effective_coordination_number": 3.92, "oxygen_bond_angstrom": 1.757, "share_of_its_oxygens_on_Si": 0.0, "share_of_its_oxygens_on_Hf": 0.71}, "Tc": {"effective_coordination_number": 4.01, "oxygen_bond_angstrom": 1.735, "share_of_its_oxygens_on_Si": 0.12, "share_of_its_oxygens_on_Hf": 0.4}}, "Si_O_Si_bridges": 46, "oxygens_on_one_Si": 4, "O_O_bonds": 0}, "structure_from_the_learned_potentials": {"cell_angstrom": [10.5, 10.5, 32.0], "elements": "Si Si Si O O Si O Si O O O O O Si O Si O Si O O O Si O O Si O O O O O Si Si Si O Si Si O Si O O O O Si O Si O O O O O Si Si O O O Si Si O O O Si O O Si O O O O O O O O Hf O O O Hf O O O O O O O O O O O Hf Hf O O O O Hf O Hf Hf Hf Hf Hf O O O O Hf O Hf O Hf Hf O O O O Hf O O Hf O Hf Hf Hf O O Hf Hf O Hf Hf O O O O Hf O O O O O O O O O Ge O Tc O O O O O Tc O O O O O Tc O O O O O O O Tc Ge Tc O O O O O Tc O O", "tags": "100000100111101010100010000011111100110000011010001111111110111101101000122212212212222111111221112121211212122211211122211221112212212111221221111111111111111111111111111111111", "positions_angstrom": [[2.926, 5.354, 11.136], [4.351, 6.326, 9.026], [2.448, 8.462, 8.177], [2.838, 4.144, 6.337], [7.627, 9.33, 5.479], [5.653, 1.527, 7.926], [4.843, 1.028, 9.232], [7.677, 0.293, 6.173], [6.146, 0.677, 6.607], [0.127, 5.31, 13.082], [5.738, 2.408, 18.03], [4.232, 6.149, 10.636], [3.043, 3.724, 11.24], [7.079, 5.138, 6.279], [7.061, 9.417, 14.434], [1.261, 4.443, 6.586], [1.891, 5.849, 9.981], [0.442, 7.311, 6.527], [3.599, 10.294, 11.047], [1.574, 8.473, 6.793], [0.241, 3.421, 5.785], [9.214, 2.897, 6.102], [8.777, 6.949, 12.447], [8.537, 1.519, 5.443], [8.112, 7.9, 6.109], [5.745, 7.101, 8.867], [7.882, 7.853, 7.73], [10.353, 6.924, 7.978], [10.011, 5.618, 10.398], [3.334, 1.558, 12.82], [0.346, 8.774, 10.675], [0.56, 1.178, 10.411], [8.08, 7.854, 11.295], [1.318, 8.52, 9.394], [7.291, 6.694, 8.719], [4.309, 4.074, 7.015], [6.87, 8.702, 11.925], [7.757, 9.0, 15.844], [3.362, 9.729, 8.525], [4.557, 2.524, 7.328], [8.149, 4.062, 5.718], [8.451, 0.153, 7.591], [8.473, 1.536, 8.46], [0.662, 7.602, 11.753], [3.381, 0.414, 9.58], [7.405, 5.312, 7.871], [0.625, 10.262, 11.2], [3.285, 7.091, 8.091], [7.002, 2.208, 8.529], [9.685, 7.836, 5.675], [6.201, 9.623, 13.087], [1.616, 5.077, 13.694], [7.691, 6.703, 10.244], [2.596, 5.831, 12.634], [1.902, 3.489, 13.644], [2.304, 2.707, 12.297], [4.279, 0.316, 12.412], [9.554, 1.314, 9.745], [4.503, 0.178, 16.688], [4.376, 4.826, 8.45], [10.17, 6.308, 11.913], [9.209, 8.734, 10.502], [5.924, 0.628, 12.415], [0.516, 5.734, 9.101], [0.984, 4.418, 8.206], [1.942, 1.204, 9.465], [4.565, 9.476, 13.346], [9.368, 2.627, 7.7], [0.365, 7.21, 16.956], [7.318, 6.586, 5.545], [1.026, 5.926, 5.949], [5.529, 4.662, 6.09], [2.948, 9.857, 22.658], [3.839, 6.482, 24.735], [6.326, 1.236, 26.494], [3.839, 9.982, 24.737], [10.437, 1.275, 21.085], [6.368, 6.483, 24.537], [1.121, 6.478, 24.558], [6.112, 7.592, 19.19], [6.325, 4.734, 26.491], [3.527, 1.229, 26.555], [3.942, 9.85, 20.867], [8.766, 8.23, 26.557], [1.081, 4.729, 26.514], [6.326, 8.239, 26.487], [9.095, 2.976, 24.743], [3.085, 1.453, 18.772], [5.611, 8.545, 20.993], [6.941, 6.213, 17.871], [9.743, 6.774, 21.007], [10.004, 5.009, 22.852], [7.577, 4.982, 21.612], [6.368, 9.989, 24.533], [2.378, 6.48, 26.138], [0.777, 5.593, 19.347], [3.428, 6.529, 22.59], [4.119, 6.916, 18.731], [10.213, 1.227, 25.038], [4.12, 3.418, 19.04], [7.619, 9.981, 26.122], [4.708, 8.327, 22.906], [1.122, 9.981, 24.557], [2.914, 4.122, 20.422], [9.234, 10.185, 20.782], [2.377, 2.978, 26.137], [1.24, 1.572, 16.248], [10.21, 4.727, 25.04], [2.164, 8.022, 22.554], [7.619, 6.48, 26.124], [2.378, 9.98, 26.138], [9.095, 9.978, 24.741], [9.543, 8.218, 23.029], [3.862, 1.247, 22.985], [6.37, 2.979, 24.535], [2.439, 10.176, 19.444], [0.847, 8.439, 19.504], [9.649, 1.022, 22.905], [7.618, 2.977, 26.124], [3.526, 8.23, 26.554], [4.957, 4.732, 25.018], [3.471, 3.151, 22.348], [8.46, 6.432, 22.678], [1.123, 2.974, 24.555], [3.841, 2.981, 24.739], [8.447, 9.83, 22.499], [0.813, 4.455, 21.378], [8.025, 4.832, 18.889], [4.956, 8.234, 25.016], [4.958, 1.232, 25.018], [5.942, 0.167, 19.113], [1.082, 8.231, 26.515], [8.765, 4.727, 26.555], [7.336, 10.16, 16.936], [10.211, 8.23, 25.04], [3.917, 7.218, 14.666], [2.202, 4.951, 22.693], [9.774, 3.296, 20.59], [1.082, 1.231, 26.515], [8.768, 1.226, 26.556], [8.878, 7.329, 18.556], [9.096, 6.479, 24.745], [3.525, 4.731, 26.553], [4.845, 2.435, 20.782], [6.127, 1.246, 20.556], [7.29, 7.989, 21.931], [0.53, 8.689, 16.144], [2.693, 3.507, 17.549], [2.763, 6.214, 17.396], [7.535, 2.24, 20.339], [5.125, 6.721, 16.885], [1.55, 0.013, 21.31], [7.404, 3.306, 15.287], [7.554, 7.534, 16.377], [6.508, 10.459, 21.674], [4.413, 4.58, 15.376], [3.446, 8.738, 18.55], [1.884, 5.605, 15.17], [3.677, 6.032, 15.814], [0.091, 3.347, 17.9], [7.11, 3.716, 13.693], [4.664, 4.712, 22.914], [4.182, 6.956, 20.778], [1.463, 8.498, 14.778], [0.911, 2.255, 11.574], [9.387, 9.298, 15.641], [1.386, 2.293, 17.746], [8.107, 3.912, 20.348], [5.9, 0.791, 17.313], [1.428, 2.619, 21.813], [0.705, 1.08, 19.029], [7.063, 4.672, 16.321], [5.215, 5.041, 18.737], [1.328, 9.712, 17.241], [10.331, 7.064, 19.42], [9.028, 2.912, 15.439], [6.47, 1.83, 15.696]]}, "structure_after_r2SCAN": {"cell_angstrom": [10.5, 10.5, 32.0], "elements": "Si Si Si O O Si O Si O O O O O Si O Si O Si O O O Si O O Si O O O O O Si Si Si O Si Si O Si O O O O Si O Si O O O O O Si Si O O O Si Si O O O Si O O Si O O O O O O O O Hf O O O Hf O O O O O O O O O O O Hf Hf O O O O Hf O Hf Hf Hf Hf Hf O O O O Hf O Hf O Hf Hf O O O O Hf O O Hf O Hf Hf Hf O O Hf Hf O Hf Hf O O O O Hf O O O O O O O O O Ge O Tc O O O O O Tc O O O O O Tc O O O O O O O Tc Ge Tc O O O O O Tc O O", "tags": "100000100111101010100010000011111100110000011010001111111110111101101000122212212212222111111221112121211212122211211122211221112212212111221221111111111111111111111111111111111", "positions_angstrom": [[2.896, 5.417, 11.167], [4.351, 6.326, 9.026], [2.448, 8.462, 8.177], [2.838, 4.144, 6.337], [7.627, 9.33, 5.479], [5.653, 1.527, 7.926], [4.824, 1.035, 9.223], [7.677, 0.293, 6.173], [6.146, 0.677, 6.607], [0.08, 5.325, 13.0], [5.302, 3.21, 17.708], [4.204, 6.183, 10.635], [3.004, 3.791, 11.286], [7.079, 5.138, 6.279], [7.16, 9.942, 14.24], [1.261, 4.443, 6.586], [1.858, 5.868, 9.999], [0.442, 7.311, 6.527], [3.505, 10.368, 11.038], [1.574, 8.473, 6.793], [0.241, 3.421, 5.785], [9.214, 2.897, 6.102], [8.764, 7.047, 12.42], [8.537, 1.519, 5.443], [8.112, 7.9, 6.109], [5.745, 7.101, 8.867], [7.882, 7.853, 7.73], [10.353, 6.924, 7.978], [9.968, 5.644, 10.362], [3.287, 1.635, 12.854], [0.359, 8.812, 10.656], [0.552, 1.214, 10.417], [8.089, 7.946, 11.253], [1.323, 8.539, 9.385], [7.291, 6.694, 8.719], [4.309, 4.074, 7.015], [6.916, 8.87, 11.85], [7.434, 9.563, 15.788], [3.362, 9.729, 8.525], [4.557, 2.524, 7.328], [8.149, 4.062, 5.718], [8.451, 0.153, 7.591], [8.473, 1.536, 8.46], [0.648, 7.628, 11.721], [3.344, 0.446, 9.546], [7.405, 5.312, 7.871], [0.63, 10.295, 11.199], [3.285, 7.091, 8.091], [7.002, 2.208, 8.529], [9.685, 7.836, 5.675], [6.243, 9.883, 12.916], [1.537, 5.177, 13.702], [7.68, 6.765, 10.245], [2.571, 5.908, 12.669], [1.867, 3.59, 13.691], [2.256, 2.789, 12.342], [4.233, 0.436, 12.35], [9.54, 1.334, 9.756], [4.107, 1.113, 16.584], [4.376, 4.826, 8.45], [10.129, 6.355, 11.865], [9.23, 8.783, 10.443], [5.852, 0.817, 12.184], [0.503, 5.738, 9.092], [0.984, 4.418, 8.206], [1.906, 1.239, 9.43], [4.648, 9.639, 13.291], [9.368, 2.627, 7.7], [0.161, 7.979, 17.026], [7.318, 6.586, 5.545], [1.026, 5.926, 5.949], [5.529, 4.662, 6.09], [2.614, 10.639, 22.656], [3.581, 7.294, 24.693], [6.068, 2.048, 26.452], [3.581, 10.794, 24.695], [10.096, 2.036, 21.051], [6.11, 7.295, 24.495], [0.863, 7.29, 24.516], [5.703, 8.343, 19.19], [6.067, 5.546, 26.449], [3.268, 2.041, 26.513], [3.607, 10.638, 20.836], [8.508, 9.042, 26.515], [0.822, 5.541, 26.472], [6.068, 9.051, 26.445], [8.837, 3.788, 24.701], [2.697, 2.19, 18.793], [5.218, 9.288, 21.007], [6.547, 6.975, 17.893], [8.997, 7.888, 20.873], [9.689, 5.967, 22.678], [7.171, 5.772, 21.667], [6.11, 10.802, 24.491], [2.12, 7.292, 26.096], [0.278, 6.588, 19.519], [3.011, 7.311, 22.622], [3.692, 7.557, 18.79], [9.955, 2.039, 24.996], [3.713, 4.205, 18.996], [7.361, 10.793, 26.08], [4.33, 9.128, 22.896], [0.864, 10.793, 24.515], [2.467, 5.082, 20.17], [8.783, 11.05, 20.774], [2.119, 3.79, 26.095], [0.633, 2.402, 16.257], [9.952, 5.539, 24.998], [1.794, 8.838, 22.498], [7.36, 7.292, 26.082], [2.119, 10.792, 26.096], [8.837, 10.79, 24.699], [9.199, 9.044, 23.005], [3.524, 2.05, 22.972], [6.112, 3.791, 24.493], [2.044, 10.896, 19.46], [0.282, 9.427, 19.429], [9.363, 1.827, 22.888], [7.36, 3.789, 26.082], [3.268, 9.042, 26.512], [4.699, 5.544, 24.976], [3.102, 3.926, 22.389], [8.065, 7.264, 22.698], [0.865, 3.786, 24.513], [3.583, 3.793, 24.697], [8.082, 10.649, 22.53], [0.473, 5.23, 21.241], [7.755, 5.752, 18.965], [4.698, 9.046, 24.974], [4.7, 2.044, 24.976], [5.547, 1.047, 19.032], [0.824, 9.043, 26.473], [8.506, 5.539, 26.513], [6.576, 10.594, 16.762], [9.953, 9.042, 24.998], [3.24, 7.922, 14.796], [1.829, 5.698, 22.601], [9.343, 4.039, 20.665], [0.824, 2.043, 26.473], [8.51, 2.038, 26.514], [8.457, 8.223, 18.326], [8.838, 7.291, 24.703], [3.267, 5.543, 26.511], [4.39, 3.215, 20.735], [5.728, 2.084, 20.567], [6.886, 8.851, 22.009], [0.22, 9.43, 16.146], [2.509, 4.028, 17.326], [2.411, 6.651, 17.478], [6.998, 3.155, 20.097], [4.683, 7.45, 16.923], [1.198, 0.771, 21.312], [7.24, 4.061, 15.313], [7.161, 8.073, 16.212], [6.132, 11.292, 21.633], [4.263, 5.371, 15.289], [2.928, 9.334, 18.633], [1.646, 5.838, 15.157], [3.289, 6.63, 15.856], [-0.008, 4.228, 18.158], [6.676, 4.362, 13.774], [4.293, 5.508, 22.882], [3.845, 7.688, 20.828], [0.815, 9.149, 14.611], [0.896, 2.29, 11.589], [9.012, 10.058, 16.042], [1.079, 3.015, 17.744], [7.718, 4.75, 20.379], [5.544, 1.553, 17.268], [1.164, 3.399, 21.646], [0.336, 1.76, 18.98], [6.735, 5.3, 16.406], [4.937, 5.74, 18.757], [1.217, 10.508, 16.994], [9.791, 8.029, 19.389], [8.91, 4.041, 15.262], [6.676, 2.411, 15.838]]}, "run_times": ["melt and quench of 2 cells with the learned potential PET-MAD, 64 runs (177 atoms): 2,318 to 9,558 s each on 4 vCPUs (AMD EPYC, Intel Xeon).", "r²SCAN relaxation, 124 runs (177 atoms): 171 to 2,116 s each on 16 vCPUs (AMD EPYC, Intel Xeon).", "HSE06 single point, 3 runs (177 atoms): 938 to 993 s each on 16 vCPUs (AMD EPYC)."]}